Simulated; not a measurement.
{"formula": "SrSnTe2", "space_group": "P4/mmm", "property": "lattice thermal conductivity", "of": {"temperature_K": 300}, "method": {"name": "harmonic phonons by finite displacements in r²SCAN+rVV10", "program": "Our DFT code for the forces and phonopy 4.13 for the interpolation, with our own scripts for the force constants and sums", "known_error": "In our tests of r²SCAN, 11 of 136 crystals with a measured structure had an imaginary mode, and in 7 crystals whose lowest mode was at 20i to 73i cm⁻¹, VASP's lay within 9 cm⁻¹ of it."}, "notes": ["The values leave out spin–orbit coupling.", "The remaining notes are on the crystal's structure and ground state.", "The ground state's two gaps alone don't show whether spin–orbit coupling has inverted the bands.", "Without spin–orbit coupling, a narrow gap in r²SCAN+rVV10 of a compound of Sb, Te, Hg or Tl can be too wide as well as too narrow.", "With spin–orbit coupling a gap in r²SCAN+rVV10 is usually too narrow, unless the bands are inverted, so it needn't be nearer the real one than the gap without."], "caution": "Some of these results are doubtful; see the notes after them.", "structure": {"cell": {"a": 4.605, "c": 6.525}, "sites": [["Sr", "1a", 0, 0, 0], ["Sn", "1d", 0.5, 0.5, 0.5], ["Te", "1b", 0, 0, 0.5], ["Te", "1c", 0.5, 0.5, 0]], "relaxed_in": "r²SCAN+rVV10", "starting_structure": "a calculated one from the Open Quantum Materials Database"}, "values": {"conductivity_W_per_m_K": null}, "ground_state": {"method": "r²SCAN+rVV10", "program": "our DFT code", "energy_above_hull_meV_per_atom": 32, "magnetic_order": "none"}, "notes_on_the_results": {"notes": ["No conductivity was calculated, since the Boltzmann equation needs every phonon to be real.", "There are imaginary modes at 7 of the 8 wavevectors that were calculated. The lowest calculated mode is 66i cm⁻¹ at Γ. It has 59% of its kinetic energy on Sn and 40% on Te, and moves the atoms mostly along c. Sn moves furthest. So the crystal would distort at 0 K, unless zero-point motion prevents it. Heat can make such a structure stable, which harmonic phonons can't show."]}, "run_times": {"this_property": ["Our DFT code, r²SCAN+rVV10 single point (4 atoms, 512 k-points): 13 s on 4 vCPUs (AMD EPYC).", "Our DFT code, r²SCAN+rVV10 single point, 22 runs: from 12 s (4 atoms, 512 k-points) to 40 s (16 atoms, 128 k-points) on 16 vCPUs (AMD EPYC), summing to 7.4 min.", "Our DFT code, r²SCAN DFPT permittivity and Born charges with their ground state (4 atoms, 256 k-points, 1,372-point k-mesh for the density and further k-points of its own for the field's response): 9.3 min on 4 vCPUs (AMD EPYC).", "phonopy, phonon spectrum and thermal properties from given force constants (4 atoms): 2 s on 4 vCPUs (AMD EPYC).", "phonopy, phonon density of states from given force constants (4 atoms): 2 s on 4 vCPUs (AMD EPYC).", "Together these used 2.6 vCPU-hours."]}}